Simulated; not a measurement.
{"formula": "PbUBr6", "space_group": "C2/c", "property": "Bader charges", "method": {"name": "r²SCAN+rVV10, with Bader's analysis of the density", "program": "our DFT code", "known_error": "In our tests on over 100 crystals, our DFT code's and VASP's mean charges of an element differed by 0.01 e in the median, and by about 0.3 e at most, in perchlorates, where our DFT code's match a calculation with all the electrons."}, "notes": ["A Bader charge is not an oxidation state: in a salt it's usually smaller, and in an alloy it also counts how the atoms share the space.", "Our own script averages the atoms' charges, and gives any maximum of the density on a bond between two like atoms of a non-metal or metalloid to those atoms.", "The values leave out spin–orbit coupling.", "The remaining notes are on the crystal's structure and ground state.", "A partly filled 5f shell has several states in r²SCAN, and a calculation can end in one that is up to 0.1 eV per atom above the lowest, with another gap and another ranking of the magnetic orders.", "The ground state's moments on uranium are the spins alone, without the orbital moments that spin–orbit coupling brings. The real moments on uranium, and their order, may be quite different, or they may vanish.", "r²SCAN puts the filled 5f levels of uranium too high and the empty ones too low, so the real gap may be much wider than r²SCAN's, as it was by 1.5 to 2 eV in our tests of three dioxides.", "The ground state's two gaps alone don't show whether spin–orbit coupling has inverted the bands.", "With spin–orbit coupling a gap in r²SCAN+rVV10 is usually too narrow, unless the bands are inverted, so it needn't be nearer the real one than the gap without.", "r²SCAN+rVV10 can choose the wrong magnetic order, or give one to a crystal that really has none."], "caution": "The crystal's structure or ground state is in some doubt; see the notes after the results.", "values": {"mean_charges_e": {"Pb": 1.2, "U": 2.22, "Br": -0.57}, "mean_basin_volumes_Å3": {"Pb": 25.1, "U": 20.0, "Br": 40.5}}, "structure": {"cell": {"a": 7.457, "b": 12.655, "c": 12.734, "beta": 101.06}, "sites": [["Pb", "4e", 0, 0.078, 0.25], ["U", "4e", 0, 0.416, 0.25], ["Br", "8f", 0.1116, 0.2622, 0.1216], ["Br", "8f", 0.1127, 0.4257, 0.6264], ["Br", "8f", 0.1473, 0.0853, 0.6208]], "relaxed_in": "r²SCAN+rVV10", "starting_structure": "a guess, made by putting other elements into another crystal's structure, and relaxing or resizing it with learned potentials"}, "ground_state": {"method": "r²SCAN+rVV10", "program": "our DFT code", "energy_above_hull_meV_per_atom": 20, "magnetic_order": "ferromagnetic", "kind_of_order_is_decided_in_this_method": false}, "notes_on_the_results": {"notes": ["The basins leave out 2% of the cell, where the density is under 0.001 electrons per bohr³.", "The remaining notes are on the crystal's structure and ground state.", "The magnetic order is undecided, since the lowest states are too close to rank with confidence.", "The magnetic order is in doubt, since the runs that ranked the orders may have filled the orbitals differently."]}, "run_times": {"this_property": ["Our DFT code, r²SCAN+rVV10 single point with Bader charges (16 atoms, 63 k-points, spin-polarised): 73 s on 16 vCPUs (AMD EPYC)."]}}